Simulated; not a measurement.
{"formula": "BaNbVO6", "space_group": "P3", "property": "effective masses", "method": {"name": "r²SCAN without spin–orbit coupling or phonons, as the bare bands' conductivity masses, averaged over each edge's carriers at 300 K", "program": "The DFT code and BoltzTraP2 26.3.1"}, "notes": ["A carrier's mass is the harmonic mean over directions.", "The distance to the next band is the least at one k-point, among the states within 0.1 eV of the edge.", "Coordinates of k are in the reciprocal axes of the conventional cell.", "The remaining notes are on the crystal's structure and ground state.", "In our tests on thirteen oxides of pentavalent V, the gap in r²SCAN was from 13% narrower than the measured one to 30% wider, and more often wider."], "caution": "Some of these results are doubtful; see the notes after them.", "values": {"electron_mass_mₑ": 13, "electron_masses_by_direction_mₑ": {"in the ab plane": 10, "along c": 34}, "electron_density_of_states_mass_mₑ": 15, "effective_density_of_conduction_states_at_300_K_per_cm3": 1.5e+21, "conduction_bottom_at": "near k = (0.65, −0.32, 0.13)", "distance_to_the_next_conduction_band_eV": 0.03, "hole_mass_mₑ": 2.5, "hole_masses_by_direction_mₑ": {"in the ab plane": 2.2, "along c": 3.0}, "hole_density_of_states_mass_mₑ": 2.3, "effective_density_of_valence_states_at_300_K_per_cm3": 8.5e+19, "valence_top_at": "Γ", "distance_to_the_next_valence_band_eV": 0.13}, "structure": {"cell": {"a": 5.203, "c": 5.691}, "sites": [["Ba", "1a", 0, 0, 0], ["Nb", "1b", "1/3", "2/3", 0.4543], ["V", "1c", "2/3", "1/3", 0.5493], ["O", "3d", 0.3961, 0.0156, 0.3083], ["O", "3d", 0.4084, 0.397, 0.6957]], "relaxed_in": "r²SCAN", "starting_structure": "a calculated one from the Alexandria database"}, "ground_state": {"method": "r²SCAN", "program": "dft", "energy_above_hull_meV_per_atom": 58, "magnetic_order": "none"}, "notes_on_the_results": {"on_the_method": {"known_error": "We have no test on bands as narrow as its electrons', whose masses depend strongly on the functional, and whose real carriers often hop as small polarons, while in our tests the holes' masses of nine semiconductors were 13% off HSE06's."}}, "run_times": {"this_property": ["r²SCAN single point with band energies, 2 runs (9 atoms, 81 k-points): 10 s (bands at 1 k-point) and 22 s (bands at 90 k-points) on 4 vCPUs (AMD EPYC).", "r²SCAN single point with band energies, 3 runs (9 atoms, 81 k-points): from 8 s to 21 s (both of those: bands at 320 k-points) on 16 vCPUs (AMD EPYC), summing to 43 s.", "BoltzTraP2, band interpolation and Boltzmann transport (9 atoms, 6 bands, 344 irreducible k-points): 6 s on 4 vCPUs (AMD EPYC).", "Together these used 14 vCPU-minutes."]}}